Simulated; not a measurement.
{"formula": "Cs2Hg3S4", "space_group": "Ibam", "property": "relaxed structure and ground state", "method": {"name": "PBE", "program": "dft", "in_general": "The crystal is relaxed with density functional theory in a plane-wave PAW code, using PBE, a GGA functional, with spin. DFT starts from a learned potential's guess (PET-MAD or PET-OMat) where that lies near the starting structure, and from the starting structure too where the guess goes far. A few collinear magnetic orders are tried wherever a moment survives, and the relaxation keeps the starting symmetry unless such an order lowers it. All this is at 0 K, for perfectly ordered crystals, without zero-point energy, spin–orbit coupling, a Hubbard U or long-range dispersion forces."}, "structure": {"cell": {"a": 6.46, "b": 11.947, "c": 14.651}, "sites": [["Cs", "8j", 0.2433, 0.3781, 0], ["Hg", "4a", 0, 0, 0.25], ["Hg", "8g", 0, 0.3461, 0.25], ["S", "16k", 0.2248, 0.1304, 0.1442]], "relaxed_in": "PBE", "starting_structure": "a measured one from the Crystallography Open Database", "before_relaxation": {"space_group": "Ibam", "cell": {"a": 6.278, "b": 11.601, "c": 14.431}, "sites": [["Cs", "8j", 0.2418, 0.3788, 0], ["Hg", "4a", 0, 0, 0.25], ["Hg", "8g", 0, 0.3402, 0.25], ["S", "16k", 0.2205, 0.1316, 0.143]]}}, "values": {"volume_Å3_per_atom": 31.41, "density_g_per_cm3": 5.85, "formation_energy_eV_per_atom": -0.592, "band_gap_eV": 1.76, "least_direct_gap_eV": 1.76, "magnetic_order": "none"}, "measured": ["Measured at 293 K: a = 6.278 Å, b = 11.601 Å and c = 14.431 Å (Islam et al., Chemistry of Materials, 2014; COD 4002165). The relaxed volume is 7.6% larger. In the measured cell, the relaxed fractional coordinates put every atom within 0.07 Å of its measured place."], "notes_on_the_results": {"notes": ["Relaxed Cs₂Hg₃S₄: space group Ibam, 18 atoms in the primitive cell, 31.41 Å³ per atom, 5.85 g/cm³", "Neighbours: Cs has 8 S at 3.64 to 3.96 Å [CsS₈ cube]. Hg1 has 4 S at 2.63 Å [HgS₄ tetrahedron]. Hg2 has 2 S at 2.38 Å (166° apart) [2 more S at 3.34 Å]. S has 2 Hg at 2.38 and 2.63 Å (96° apart) and 4 Cs at 3.64 to 3.96 Å. The shortest Hg–Hg distance is 3.68 Å.", "Formation energy: −0.592 eV per atom, from bcc Cs (space group Im-3m), bcc Hg (space group Im-3m; PBE puts this form 12 meV per atom lower than α-Hg) and orthorhombic S₈ (space group Fddd).", "Magnetism: no moments survive from a start with parallel spins.", "Band gap (PBE): 1.76 eV, direct, at Γ. The valence bands are as high at a point near k = (0.2, 0, 0), to within 0.01 eV. Here k is in the reciprocal axes of the conventional cell."]}, "run_times": {"this_calculation": ["PBE single point, 2 runs (18 atoms): 22 s (80 k-points) and 31 s (24 k-points, spin-polarised) on 4 vCPUs (AMD EPYC).", "PBE relaxation (18 atoms, 24 k-points, 6 steps): 25 s on 4 vCPUs (AMD EPYC).", "PBE single point with band energies (18 atoms, 24 k-points, bands at 59 k-points): 10 s on 16 vCPUs (Intel Xeon).", "PBE single point with band energies (18 atoms, 24 k-points, bands at 19 k-points): 21 s on 4 vCPUs (AMD EPYC).", "Together these used 9.3 vCPU-minutes."]}}